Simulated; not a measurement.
{"formula": "Na3BiCl6", "space_group": "C2", "property": "refractive index and optical absorption", "method": {"name": "r²SCAN with spin–orbit coupling, by independent particles, with the shift that would give HSE06's gap without the coupling, and without excitons, local fields or phonons", "program": "dft", "known_error": "In our tests it missed 15 measured gaps of compounds of Tl, Pb or Bi by 0.4 eV on average, mostly too low, and eight refractive indices were 4% too high."}, "notes": ["Each transition is smeared by 0.1 eV, which limits how well an onset is placed.", "The remaining notes are on the crystal's structure and ground state.", "Without spin–orbit coupling, the gap in r²SCAN+rVV10 of a compound of Pb, Bi or Po can be far wider than the real one, as it is in PbTe and Bi₂Te₃.", "With spin–orbit coupling a gap in r²SCAN+rVV10 is usually too narrow, so it needn't be nearer the real one than the gap without."], "values": {"refractive_index_at_long_wavelengths": 1.82, "electronic_permittivity": 3.32, "refractive_index_at_589_nm": 1.89, "refractive_index_at_589_nm_by_polarisation": {"nearly perpendicular to the ab plane": 1.87, "at 8° from a": 1.9, "along b": 1.9}, "birefringence_at_long_wavelengths": 0.032, "birefringence_at_589_nm": 0.035, "abbe_number": 16, "onset_of_direct_absorption_at_1_per_μm_eV": 3.95, "onset_above_band_gap_eV": 0.04, "onset_of_direct_absorption_at_10_per_μm_eV": 3.95, "direct_absorption_at_589_nm_per_μm": 0, "efficiency_of_an_ideal_solar_cell_0.5_μm_thick_by_direct_absorption_percent": 0.0}, "structure": {"cell": {"a": 6.966, "b": 11.982, "c": 6.775, "beta": 110.5}, "sites": [["Na", "2a", 0, 0, 0], ["Na", "2a", 0, 0.3293, 0], ["Na", "2b", 0, 0.8342, 0.5], ["Bi", "2a", 0, 0.6597, 0], ["Cl", "4c", 0.2336, 0.823, 0.2398], ["Cl", "4c", 0.2418, 0.6675, 0.7604], ["Cl", "4c", 0.2502, 0.4942, 0.2363]], "relaxed_in": "r²SCAN+rVV10", "starting_structure": "a guess, made by putting other elements into another crystal's structure, and relaxing or resizing it with learned potentials"}, "ground_state": {"method": "r²SCAN+rVV10", "program": "dft", "energy_above_hull_meV_per_atom": 8, "magnetic_order": "none"}, "notes_on_the_results": {"notes": ["Every transition is moved up by 0.53 eV, which without the coupling would make the least direct gap 4.99 eV, as in HSE06. The coupling narrows r²SCAN's least direct gap by 1.04 eV, to 3.43 eV, which the shift makes 3.95 eV. It narrows r²SCAN's band gap by 1.06 eV, and the same change turns the 4.97 eV in HSE06 into 3.91 eV.", "All polarisations reach 1 per μm together, at 3.95 eV.", "Up to 11 eV, the mean ε₂, smoothed by 0.1 eV, has 5 peaks, of which the lowest in energy and the most prominent are 4.3 at 4.1 eV, 3.8 at 5.3 eV, 4.1 at 6.0 eV and 4.5 at 7.2 eV.", "Without the coupling, by the same functional and shift, absorption would reach 1 per μm at 4.99 eV, which is 0.02 eV above its band gap of 4.97 eV; the spread between polarisations would be 0.16 eV; the index at 589 nm would be 1.84; the Abbe number would be 23.5; a film's efficiency would be 0.0%."]}, "run_times": {"this_property": ["r²SCAN single point, 2 runs (10 atoms): 14 s (36 k-points) and 29 s (180 k-points) on 4 vCPUs (Intel Xeon).", "r²SCAN single point with band energies, 3 runs (10 atoms, 36 k-points): from 18 s (bands at 17 k-points) to 32 s (bands at 70 k-points) on 4 vCPUs (Intel Xeon), summing to 70 s.", "HSE06 single point with band energies (10 atoms, 3×3×3 k-mesh, bands at 7 k-points): 27 s on 16 vCPUs (Intel Xeon).", "r²SCAN+SOC single point with band energies (10 atoms, 36 k-points, with a search for the band edges over many further k-points): 7 s on 16 vCPUs (AMD EPYC).", "r²SCAN+SOC single point with independent-particle optics (10 atoms, 4×4×4 k-mesh, 12×12×12 k-mesh for the optics, 180 bands): 4.2 min on 16 vCPUs (AMD EPYC).", "r²SCAN single point with independent-particle optics (10 atoms, 4×4×4 k-mesh, 12×12×12 k-mesh for the optics, 90 bands): 47 s on 16 vCPUs (AMD EPYC).", "r²SCAN single point with independent-particle optics (10 atoms, 4×4×4 k-mesh, 90 bands, k·p interpolation between the k-points): 67 s on 4 vCPUs (Intel Xeon).", "Together these used 1.7 vCPU-hours."]}}